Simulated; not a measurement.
{"film": "amorphous In–Ga–Zn oxide (In:Ga:Zn = 5:1:3)", "defect": "an oxygen vacancy", "method": "Plane-wave PAW DFT in VASP 6.6.1, with the potentials In_d, Ga_d_GW, Zn, O and H, at 450 eV, in a periodic amorphous cell of about 72 metal atoms, made self-consistent at the one k-point (¼, ¼, ¼). Each run begins with a rough one in PBEsol, which in a charged cell gives a BRMIX warning, as it starts from neutral atoms. Every run is a single point at a structure that r²SCAN relaxed in our DFT code, in a cell that a learned potential had quenched. A defect's structure is a minimum from a search about one site. It needn't be the lowest there, nor its charge the stable one. The cell has one defect for about 100 O, and a uniform background cancels any charge. Its O are matched to the perfect film's by the least movement, which also names any vacant site, and a distance from the defect is from the nearest of that site and its H. r²SCAN and LAK are meta-GGAs, and HSE06 is a screened hybrid. A quadrupole coupling, as NMR sees it, is C_Q = eQV_zz/h, where V_zz is the largest principal value in size of the electric field gradient at the nucleus, with the atoms at rest and no spin. η is that tensor's asymmetry, from 0 to 1, and near 1 the sign of C_Q means little. Q is 2.85783 for ²H, −25.58 for ¹⁷O, 772 for ¹¹⁵In, 107 for ⁷¹Ga and 122 for ⁶⁷Zn, in mb (Pyykkö, Mol. Phys. 116, 1328, 2018), the last good to 8%. The cores are frozen, so their polarisation is left out. The atoms described are any H, any hydroxyl's O, the nearest metal to any H on metal and, where electrons are trapped, the nearby metal or pair of metals whose spheres gain most s electrons in r²SCAN. Beside an H, those must also match the metals that hold the electrons in our DFT code. If that leaves no O or no metal, the most changed one is added, which is that within 4 Å whose 1s level the defect moves most, up or down. In, Ga and Zn count as bonded to O within 2.65, 2.35 and 2.5 Å, and to H within 2.45, 2.2 and 2.25, and H to O within 1.3.", "film's_making": "The film is modelled by 6 cubic, periodic and stoichiometric cells of 168 atoms, with no surface and no hydrogen of their own. A learned potential cooled each from a melt, at 10 K/ps from 1,900 to 700 K, at no pressure. 2 more of this film's cells were dropped for beginning to crystallise. r²SCAN relaxed the cells to zero pressure, though a cube keeps a shear stress of about 1 GPa, and aged them: it put a vacancy (neutral, and +2) or a proton at each O, or a hydride beside each metal atom, relaxed, undid that and relaxed again, and kept any form that was over 0.04 eV lower with no O–O or metal–metal bond. A wider search can still find lower ones. A sputtered or ALD film isn't made so, and its structure may differ.", "known_errors": "Against PySCF's r²SCAN with all electrons in 11 small molecules, the gradients at In, Ga and Zn were on average 10 to 12% too small with the usual potentials, and 2 to 4% with semicore ones, which free the next s and p shells. With either they were about 4% too small at O, and 3% too large at H. In four cells of amorphous InGaZnO₄, semicore potentials raised In's by 10%, Ga's by 9% and Zn's by 4%. No value here is corrected for that. In five defects' cells with the usual potentials, a cutoff of 600 eV or four k-points moved an element's in r²SCAN by under 1% on average. No larger cell was tried, and no second code has repeated a film.", "lab_check": "Against seven measured couplings of Zn, Ga and O in crystalline oxides and hydroxides, r²SCAN's median miss was 20%, which misses our bar of 15%, LAK's 20% and HSE06's 18%. r²SCAN's were 20 to 26% too small at three Ga, 43% at the one Zn, and up to 17% too large at three O. With semicore potentials, which we tried afterwards, its median miss was 18%. We found none at In or H, or in a film.", "series": "Quadrupole couplings: oxygen vacancies in amorphous In–Ga–Zn oxide (In:Ga:Zn = 5:1:3)", "cell": {"name": "cell 1, site 108", "atoms_with_no_defect": "In40 Ga8 Zn24 O96", "side_Å": 12.89, "film's_density_g/cm³": 6.31}, "charge": "0", "metals_about_the_vacant_site_in_the_perfect_film": "In2GaZn", "atoms_within_4_Å_of_the_defect_or_described_below,_by_their_numbers_in_this_cell,_xyz_in_Å": "the vacant site: 0.00 0.00 0.00; Ga 41: -1.04 -1.26 -0.84; In 29: 1.58 0.08 -1.42; In 26: 0.38 -1.36 1.62; Zn 62: -0.30 2.49 0.15; O 89: 1.54 2.14 -0.56; O 80: -1.28 -0.36 2.46; O 154: -0.34 -2.83 0.01; O 153: -2.74 -1.09 0.02; O 137: 2.26 -1.91 0.71; O 90: -1.36 -1.21 -2.65; O 143: -1.03 2.53 -1.75; O 141: 1.71 -0.19 2.82; O 159: 1.67 -1.97 -2.14; O 147: 0.80 1.11 -3.17; Ga 40: -2.90 -0.81 1.83; Zn 58: 3.17 -0.30 1.62; In 31: -1.39 0.88 -3.18; O 104: -2.31 2.74 0.78; Zn 55: 1.56 -3.26 -0.68; O 133: -3.32 0.79 -1.92", "about_this_form": ["In r²SCAN this form's highest filled level lies 0.3 to 0.7 eV under the conduction edge. "], "nuclei": [{"nucleus": "¹⁷O of atom 80", "is": "the most changed O within 4 Å", "neighbours_(and_how_many_O_each_metal_has)": "Ga at 1.81 Å (4 O), Zn at 1.92 Å (4 O), In at 2.11 Å (5 O)", "from_the_defect_Å": 2.8, "in_the_perfect_film": "Ga at 1.83 Å (4 O), Zn at 1.96 Å (4 O), In at 2.19 Å (6 O), In at 2.40 Å (6 O)", "moved_from_there_Å": 0.72, "in_the_perfect_film_in_r²SCAN": {"C_Q_MHz": 1.77, "η": 0.86}, "C_Q_MHz": {"r²SCAN": 4.41, "LAK": 4.01, "HSE06": 4.6}, "η": {"r²SCAN": 0.24, "LAK": 0.24, "HSE06": 0.24}}, {"nucleus": "¹¹⁵In of atom 29", "is": "a metal with a share of the trapped electrons", "neighbours": "O at 2.15, 2.18, 2.18 and 2.23 Å; nearest metal Ga at 2.99 Å", "from_the_defect_Å": 2.12, "in_the_perfect_film": "O at 2.16, 2.16, 2.17, 2.20, 2.28 and 2.40 Å; nearest metal In at 3.21 Å", "moved_from_there_Å": 0.36, "s_electrons_gained_in_r²SCAN": 0.09, "in_the_perfect_film_in_r²SCAN": {"C_Q_MHz": 157, "η": 0.54}, "C_Q_MHz": {"r²SCAN": 231, "LAK": 234, "HSE06": 250}, "η": {"r²SCAN": 0.34, "LAK": 0.39, "HSE06": 0.36}}, {"nucleus": "⁷¹Ga of atom 41", "is": "a metal with a share of the trapped electrons", "neighbours": "O at 1.84, 1.91 and 1.92 Å; nearest metal In at 2.84 Å", "from_the_defect_Å": 1.83, "in_the_perfect_film": "O at 1.80, 1.88, 1.88 and 1.92 Å; nearest metal In at 2.91 Å", "moved_from_there_Å": 0.16, "s_electrons_gained_in_r²SCAN": 0.07, "in_the_perfect_film_in_r²SCAN": {"C_Q_MHz": -19.1, "η": 0.32}, "C_Q_MHz": {"r²SCAN": -18.2, "LAK": -17.6, "HSE06": -18.8}, "η": {"r²SCAN": 0.59, "LAK": 0.59, "HSE06": 0.58}}], "other_atoms_within_4_Å": {"columns": "the atom (and its neighbours), its distance from the defect in Å, C_Q in MHz in the perfect film in r²SCAN, the same here in r²SCAN, LAK and HSE06, and η here in r²SCAN", "rows": ["In 26 (5 O, was 6 O) 2.15 65 -139 -136 -148 0.88", "Zn 62 (4 O, was 5 O) 2.51 13.7 39.6 40.4 39.8 0.26", "O 89 (In3Zn) 2.69 -3.69 -3.38 -3.15 -3.49 0.60", "O 154 (InGaZn2) 2.86 -3.13 -3.27 -3.04 -3.33 0.27", "O 153 (InGa2) 2.95 5.37 5.55 5.19 5.79 0.53", "O 137 (InZn3) 3.04 1.79 -1.74 -1.68 -1.74 0.88", "O 90 (InGaZn) 3.21 5.07 5.14 4.84 5.29 0.16", "O 143 (In2Zn2) 3.25 1.15 1.87 1.68 2.04 0.12", "O 141 (In2Zn2) 3.31 3.55 3.92 3.61 4.14 0.41", "O 159 (InGaZn) 3.36 5.48 5.10 4.71 5.30 0.70", "O 147 (In4) 3.46 -2.09 -2.23 -2.17 -2.26 0.72", "Ga 40 (4 O) 3.52 13.3 8.0 8.0 8.5 0.22", "Zn 58 (4 O) 3.58 23.7 -25.1 -25.4 -26.1 0.67", "In 31 (6 O) 3.58 -98 -73 -72 -77 0.91", "O 104 (InZn3) 3.67 -2.42 3.15 2.95 3.26 0.85", "Zn 55 (4 O) 3.68 15.6 16.6 16.8 16.9 0.93", "O 133 (In3Zn, was In3) 3.92 -3.51 -2.50 -2.35 -2.66 0.86"]}, "run_times": ["r²SCAN ground state, with core levels and field gradients, in VASP, 2 runs (167 to 168 atoms): 483 to 720 s each on 16 vCPUs (AMD EPYC, Intel Xeon).", "LAK ground state, with core levels and field gradients, in VASP (167 atoms): 664 s on 16 vCPUs (Intel Xeon).", "HSE06 ground state, with core levels and field gradients, in VASP (167 atoms): 3,311 s on 16 vCPUs (AMD EPYC)."]}